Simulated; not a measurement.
{"formula": "LaMnSi", "space_group": "P4/nmm", "property": "relaxed structure and formation energy", "method": {"name": "r²SCAN", "program": "dft", "known_error": "On magnetic metals in our tests, it missed measured formation enthalpies by 0.08 eV per atom and volumes by 2% on average."}, "notes": ["The hull is built from a list of measured and predicted phases of these elements, in the same method. Most of those were relaxed by a learned potential and then loosely by DFT, which in a few left the potential's cell as it was.", "In our tests the cohesive energies of 22 transition metals missed by 0.4 eV per atom on average, and a compound carries its elements' errors in proportion.", "The states at the Fermi level are averaged over about 0.1 eV.", "The formation energy is relative to double hcp La, antiferromagnetic δ-Mn (lower in r²SCAN than its usual form) and diamond Si.", "r²SCAN can give a metal moments that are too large, or that the real one lacks, and can choose the wrong order.", "r²SCAN's large moments on Mn made several metals' volumes over 5% too large in our tests."], "values": {"formation_energy_eV_per_atom": -0.609, "energy_above_hull_meV_per_atom": 0, "cohesive_energy_eV_per_atom": 4.55, "band_gap_eV": 0.0, "states_at_fermi_level_per_eV_per_atom": 0.32, "unenhanced_sommerfeld_coefficient_mJ_per_K2_per_mol_of_atoms": 0.76, "density_g_per_cm3": 5.54, "volume_Å3_per_atom": 22.19, "magnetic_order": "antiferromagnetic", "kind_of_order_is_decided_in_this_method": true, "net_moment_μB_per_formula_unit": 0.0, "dimensions_of_bonding": 3, "is_polar": false, "nearest_neighbours_Å": {"Mn–Si": 2.56, "La–Si": 3.15}, "neighbours": {"La": "5 Si (4 at 3.15 and 1 at 3.59 Å), 4 Mn at 3.26 Å and 4 La at 3.92 Å [1 more Si at 3.95 Å]", "Mn": "4 Si at 2.56 Å, 4 Mn at 2.97 Å and 4 La at 3.26 Å", "Si": "4 Mn at 2.56 Å and 5 La (4 at 3.15 and 1 at 3.59 Å) [1 more La at 3.95 Å]"}, "lowest_mixture_of_other_formulas": [{"formula": "La4Si3", "space_group": "I-43d", "share_of_atoms": 0.467, "formation_energy_eV_per_atom": -0.762, "structure_is_by_analogy": true}, {"formula": "LaMn2Si2", "space_group": "I4/mmm", "share_of_atoms": 0.333, "formation_energy_eV_per_atom": -0.631, "structure_is_from": "the Materials Project"}, {"formula": "Mn", "share_of_atoms": 0.2}], "energy_above_that_mixture_meV_per_atom": -43}, "measured": ["The measured magnetic order is antiferromagnetic, in a C-type pattern, at 4.2 K, by nuclear magnetic resonance, on a single crystal (Sakai et al., arXiv:2601.20281, 2026).", "The measured ordered moment of its Mn atoms is 3.27 μB, at 1.4 K, by neutron diffraction, on a polycrystal (quoted by Sakai et al., arXiv:2601.20281, 2026).", "The measured Néel temperature is 295 K, from the electrical resistance, on a single crystal (Sakai et al., arXiv:2601.20281, 2026).", "The measured direction of the moments is along c, at 4.2 K, by nuclear magnetic resonance, on a single crystal (Sakai et al., arXiv:2601.20281, 2026).", "A real order can be non-collinear, or repeat over a longer distance than any of the few arrangements that are calculated.", "An ordered moment that is measured by neutrons includes the orbital part, and in an antiferromagnet is lowered by zero-point fluctuations of the spins, while a calculated one is the spin within a sphere.", "Measured: saturation moment per atom 0.08 μB (PbFCl type)."], "structure": {"origin_choice": 2, "cell": {"a": 4.203, "c": 7.539}, "sites": [["La", "2c", 0.25, 0.25, 0.3302], ["Mn", "2a", 0.75, 0.25, 0], ["Si", "2c", 0.25, 0.25, 0.8067]], "relaxed_in": "r²SCAN", "before_relaxation": {"source": "a calculated one from the Materials Project", "space_group": "P4/nmm", "origin_choice": 2, "cell": {"a": 4.326, "c": 7.114}, "sites": [["La", "2c", 0.25, 0.25, 0.3301], ["Mn", "2a", 0.75, 0.25, 0], ["Si", "2c", 0.25, 0.25, 0.8024]]}}, "notes_on_the_results": {"notes": ["DFT reaches this structure both by itself and after a learned potential has taken the relaxation's first steps. No distortion of lower symmetry was looked for, except any that an order of spins or orbitals brings, so the crystal may be unstable against one.", "Another structure of this formula, one built by analogy with a form of LaNiSi, in space group I4_1md, lies 52 meV per atom above the crystal.", "The relaxed crystal is itself among the listed phases, one from the Materials Project, and the Materials Project or the COD lists a sample in its space group."]}, "run_times": {"relaxation_and_ground_state": ["r²SCAN single point, 48 runs: from 6 s (6 atoms, 64 k-points, spin-polarised) to 4.7 min (12 atoms, 192 k-points, spin-polarised, light settings) on 4 vCPUs, summing to 22 min.", "r²SCAN single point, 12 runs (spin-polarised, light settings): from 7 s (12 atoms, 200 k-points) to 55 s (12 atoms, 250 k-points) on 16 vCPUs, summing to 4.2 min.", "r²SCAN single point, 2 runs (24 atoms, 128 k-points, spin-polarised, light settings): 7 to 9 s each on one H100 GPU.", "r²SCAN relaxation, 9 runs (spin-polarised): from 23 s (6 atoms, 294 k-points, 2 steps) to 8.2 min (6 atoms, 294 k-points, 6 steps) on 4 vCPUs, summing to 27 min.", "r²SCAN relaxation, 4 runs (spin-polarised): from 24 s (12 atoms, 243 k-points, 3 steps) to 3.8 min (12 atoms, 150 k-points, 9 steps) on 16 vCPUs, summing to 9.7 min.", "r²SCAN relaxation (12 atoms, 150 k-points, spin-polarised, 2 steps): 7 s on one H100 GPU.", "r²SCAN single point with band energies (6 atoms, 648 k-points, bands at 165 k-points, spin-polarised): 22 s on 16 vCPUs (AMD EPYC).", "Together these used 7.1 vCPU-hours and 23 s of an H100."]}}